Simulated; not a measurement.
{"material": "HfO2 with Gd on 12.5% of the cation sites and Ta on 12.5% of the cation sites, stress-free", "wanted": "its permittivity, stiffness and piezoelectric constants", "series": ["Fluorite oxides with 4 Gd on cation sites and 4 Ta on cation sites, in a cell of 32 formula units, stress-free: the host changes", "HfO2 with 4 X on cation sites and 4 Ta on cation sites, in a cell of 32 formula units, stress-free: the element X changes", "HfO2 with n Gd on cation sites and n Ta on cation sites, in a cell of 32 formula units, stress-free: the number n changes"], "method": "Plane-wave PAW DFT in our DFT code, at 0 K, in a neutral periodic cell of 32 formula units, Hf24Gd4Ta4O64, with a smooth cutoff centred at 570 eV (510 in HSE06). Structures were searched with the learned potential PET-MAD, and relaxed on the forces of r²SCAN+rVV10. The cations are in one fixed quasi-random arrangement. The search for the tetragonal phase leans against forms in which Hf and Zr lose their eighth bond, so such a form can lie lower. The cell's edges are relaxed and its angles held, but for the monoclinic one. The 4f shell of Gd is held in the core. Values in r²SCAN, PBEsol, LDA and HSE06 are each relaxed again in that functional, on its own lattice. Gaps are between the last filled and the first empty level on four k-points that include Γ, after a search for lower electronic states. Optical permittivities and Born charges are by perturbation theory, on k-points that our DFT code refines. The ions' harmonic response, the stiffness and the Berry phases are by finite differences on the k-point (¼, ¼, ¼), and in HSE06 on those four points.", "definitions": "Permittivities are relative and at fixed strain, stiffnesses are at fixed field, and piezoelectric constants are the proper ones. All are those of one domain, with no part from moving walls, hopping defects or a change of phase. Axes 1, 2 and 3 are x, y and z, which lie along or near each cell's a, b and c. In the polar phase a is the long axis, and c points along the polarisation as counted from the fluorite structure. The tetragonal phase has a cell like the fluorite's, and its fourfold axis is that of its largest shift, which is usually a. d33f is along c, with the plane across it clamped. A mean is a third of the trace. The effective polar frequency is that at which one vibration with all the Born charges' strength would give the ions' part of the permittivity. The shifts are means along axis 3, for a field or a strain along it, and linearity is tested only there. Coordinations are Hoppe's effective ones.", "known_errors": ["Mean errors of r²SCAN+rVV10 against measurements at room temperature, with marks that were set beforehand: monoclinic and polar fluorites' static permittivity, 17% on 4 values (mark 25%); bulk yttria-stabilised zirconia's static permittivity, 21% on 4 values (mark 20%) and 44% on 1 change with doping, which misses; doped tetragonal and cubic films' static permittivity, 41% on 6 values (mark 25%), which misses; yttria-stabilised zirconia's optical permittivity, 9% on 1 value (mark 10%).", "For HfO2 and its alloys alone, the sizes were off by these amounts: static permittivity −31 to +145% (8 values).", "For ZrO2 and its alloys alone, the sizes were off by these amounts: static permittivity −11 to +27% (6 values); optical permittivity +9% (1 value).", "Laboratories differ by up to about half on these permittivities. Stiffnesses, piezoelectric constants, strained films and uncompensated vacancies weren't checked against measurements.", "Against denser k-meshes, in one or two doped cells, the semilocal permittivities, stiffnesses and e33 moved by 0.2% at most, and the shears' e by under 2%, but the one k-point splits tetragonal HfO2's two equal principal values by up to 6%.", "In 16 polar cells VASP, along our DFT code's patterns of shifts, differed on average by 2.9% in the ions' part of ε33, 3.7% in e33 and 0.6% in C33.", "In 3 doped hafnias, the standard deviation between two or three quasi-random arrangements was 0 to 2% in the monoclinic phase's mean static permittivity, 1 to 5% in the polar one's, 18 to 39% in the tetragonal one's and 7 to 43% in e33.", "In 5 doped zirconias, the standard deviation between two or three quasi-random arrangements was 0 to 1% in the monoclinic phase's mean static permittivity, 1 to 10% in the polar one's, 2 to 7% in the tetragonal one's and 3 to 32% in e33."], "doubts": ["Some of these results are doubtful; see the notes after them."], "phases": {"polar orthorhombic (Pca2₁)": {"mean_static_permittivity": {"r²SCAN+rVV10": 23.0, "r²SCAN": 24.1, "PBEsol": 24.4, "LDA": 22.9, "HSE06": 23.4}, "static_permittivity_11_22_33": {"r²SCAN+rVV10": [20.2, 25.3, 23.6], "r²SCAN": [20.8, 26.7, 24.9], "PBEsol": [21.5, 27.2, 24.4], "LDA": [20.3, 25.5, 22.7], "HSE06": [20.0, 25.7, 24.6]}, "mean_optical_permittivity": {"r²SCAN+rVV10": 4.81, "r²SCAN": 4.78, "PBEsol": 5.23, "LDA": 5.25, "HSE06": 4.47}, "e33_C_per_m2": {"r²SCAN+rVV10": -1.71, "r²SCAN": -1.63, "PBEsol": -1.58, "LDA": -1.72, "HSE06": -1.66}, "e31_C_per_m2": {"r²SCAN+rVV10": -1.91, "r²SCAN": -2.37, "PBEsol": -1.81, "LDA": -1.44, "HSE06": -2.52}, "e32_C_per_m2": {"r²SCAN+rVV10": -1.59, "r²SCAN": -1.67, "PBEsol": -1.49, "LDA": -1.42, "HSE06": -1.66}, "e15_C_per_m2": {"r²SCAN+rVV10": -0.28, "r²SCAN": -0.37, "PBEsol": -0.26, "LDA": -0.17, "HSE06": -0.41}, "e24_C_per_m2": {"r²SCAN+rVV10": 0.73, "r²SCAN": 0.71, "PBEsol": 0.77, "LDA": 0.8, "HSE06": 0.6}, "d33_pm_per_V": {"r²SCAN+rVV10": -3.0, "r²SCAN": -2.4, "PBEsol": -2.7, "LDA": -3.5, "HSE06": -2.4}, "d31_pm_per_V": {"r²SCAN+rVV10": -3.8, "r²SCAN": -6.3, "PBEsol": -3.7, "LDA": -1.8, "HSE06": -7.5}, "d32_pm_per_V": {"r²SCAN+rVV10": -1.7, "r²SCAN": -1.6, "PBEsol": -1.7, "LDA": -1.6, "HSE06": -1.3}, "d15_pm_per_V": {"r²SCAN+rVV10": -3.1, "r²SCAN": -4.7, "PBEsol": -3.2, "LDA": -1.8, "HSE06": -5.5}, "d24_pm_per_V": {"r²SCAN+rVV10": 8.1, "r²SCAN": 8.1, "PBEsol": 9.2, "LDA": 9.0, "HSE06": 6.8}, "d33f_pm_per_V": {"r²SCAN+rVV10": -4.67, "r²SCAN": -4.43, "PBEsol": -4.44, "LDA": -4.71, "HSE06": -4.43}, "C11_C22_C33_GPa": {"r²SCAN+rVV10": [359, 392, 367], "r²SCAN": [320, 386, 370], "PBEsol": [348, 376, 355], "LDA": [392, 397, 366], "HSE06": [303, 390, 377]}, "C23_C13_C12_GPa": {"r²SCAN+rVV10": [128, 107, 144], "r²SCAN": [125, 93, 126], "PBEsol": [126, 108, 141], "LDA": [136, 126, 164], "HSE06": [124, 85, 118]}, "C44_C55_C66_GPa": {"r²SCAN+rVV10": [91, 87, 129], "r²SCAN": [88, 78, 122], "PBEsol": [84, 82, 122], "LDA": [90, 92, 133], "HSE06": [90, 74, 120]}, "Hill_bulk_and_shear_moduli_GPa": {"r²SCAN+rVV10": [208, 109], "r²SCAN": [194, 104], "PBEsol": [203, 103], "LDA": [222, 110], "HSE06": [188, 103]}, "gap_eV": {"r²SCAN+rVV10": 4.09, "r²SCAN": 4.12, "PBEsol": 3.6, "LDA": 3.58, "HSE06": 5.29}, "lattice_constants_A": {"r²SCAN+rVV10": [5.257, 5.054, 5.079], "r²SCAN": [5.276, 5.067, 5.096], "PBEsol": [5.252, 5.052, 5.075], "LDA": [5.203, 5.011, 5.031], "HSE06": [5.275, 5.068, 5.098]}, "what_explains_them_in_r²SCAN+rVV10": {"volume_per_cation_site_A3": 33.73, "density_g_per_cm3": 10.247, "by_element": {"Gd": {"coordination": 6.7, "bond_A": 2.283, "bader_charge_e": 2.2, "mean_born_charge_e": 4.04, "shift_against_O_pm_per_MV_per_cm": 0.88, "shift_against_O_pm_per_percent_of_strain": -1.86}, "Hf": {"coordination": 6.7, "bond_A": 2.134, "bader_charge_e": 2.73, "mean_born_charge_e": 5.24, "shift_against_O_pm_per_MV_per_cm": 0.78, "shift_against_O_pm_per_percent_of_strain": -1.15}, "Ta": {"coordination": 6.4, "bond_A": 2.038, "bader_charge_e": 3.03, "mean_born_charge_e": 6.21, "shift_against_O_pm_per_MV_per_cm": 0.74, "shift_against_O_pm_per_percent_of_strain": -1.18}, "O": {"coordination": 3.3, "bond_A": 2.128, "bader_charge_e": -1.35, "mean_born_charge_e": -2.6}}, "largest_shear_stress_that_the_held_shape_leaves_GPa": 0.3, "anions'_mean_polar_shift_A": 0.286, "effective_polar_frequency_per_cm": 294, "ions'_part_of_the_permittivity_33": {"linear": 18.9, "between fields of ±1 MV/cm": 18.9}, "with_the_ions_clamped": {"e33_C_per_m2": 0.62, "C33_GPa": 442}, "ions'_part_of_e33_C_per_m2": {"linear": -2.34, "between strains of ±0.5%": -2.34}}}, "tetragonal (P4₂/nmc)": {"mean_static_permittivity": {"r²SCAN+rVV10": 38.9, "r²SCAN": 29.4, "PBEsol": 46.5, "LDA": 34.3, "HSE06": 31.9}, "static_permittivity's_principal_values": {"r²SCAN+rVV10": [25.1, 43.6, 48.0], "r²SCAN": [19.1, 30.3, 38.7], "PBEsol": [27.8, 45.8, 65.9], "LDA": [26.7, 37.3, 38.9], "HSE06": [26.1, 33.3, 36.4]}, "mean_optical_permittivity": {"r²SCAN+rVV10": 4.79, "r²SCAN": 4.71, "PBEsol": 5.21, "LDA": 5.25, "HSE06": 4.47}, "Hill_bulk_and_shear_moduli_GPa": {"r²SCAN+rVV10": [209, 61]}, "gap_eV": {"r²SCAN+rVV10": 4.28, "r²SCAN": 4.23, "PBEsol": 3.76, "LDA": 3.7, "HSE06": 5.33}, "lattice_constants_A": {"r²SCAN+rVV10": [5.108, 5.175, 5.097], "r²SCAN": [5.126, 5.257, 5.104], "PBEsol": [5.105, 5.164, 5.094], "LDA": [5.061, 5.106, 5.053], "HSE06": [5.133, 5.18, 5.119]}, "share_of_Hf_and_Zr_with_eight_bonds_of_those_that_vacancies_allow": {"r²SCAN+rVV10": 0.71, "r²SCAN": 0.33, "PBEsol": 0.71, "LDA": 0.71, "HSE06": 0.5}, "what_explains_them_in_r²SCAN+rVV10": {"volume_per_cation_site_A3": 33.69, "density_g_per_cm3": 10.26, "by_element": {"Gd": {"coordination": 7.8, "bond_A": 2.344, "bader_charge_e": 2.23, "mean_born_charge_e": 4.08, "shift_against_O_pm_per_MV_per_cm": 2.44}, "Hf": {"coordination": 6.7, "bond_A": 2.142, "bader_charge_e": 2.74, "mean_born_charge_e": 5.3, "shift_against_O_pm_per_MV_per_cm": 1.74}, "Ta": {"coordination": 5.0, "bond_A": 1.957, "bader_charge_e": 3.0, "mean_born_charge_e": 6.04, "shift_against_O_pm_per_MV_per_cm": 1.65}, "O": {"coordination": 3.2, "bond_A": 2.131, "bader_charge_e": -1.35, "mean_born_charge_e": -2.62}}, "largest_shear_stress_that_the_held_shape_leaves_GPa": 0.7, "anions'_mean_tetragonal_shift_along_a_b_c_A": [0.11, 0.23, 0.09], "effective_polar_frequency_per_cm": 214, "ions'_part_of_the_permittivity_33": {"linear": 40.2, "between fields of ±1 MV/cm": 45.8}}}, "monoclinic (P2₁/c)": {"mean_static_permittivity": {"r²SCAN+rVV10": 18.7, "r²SCAN": 19.2, "PBEsol": 19.6, "LDA": 18.7, "HSE06": 18.5}, "static_permittivity's_principal_values": {"r²SCAN+rVV10": [15.0, 19.6, 21.5], "r²SCAN": [15.5, 20.0, 22.1], "PBEsol": [15.8, 20.4, 22.7], "LDA": [15.0, 19.5, 21.6], "HSE06": [15.2, 19.0, 21.2]}, "mean_optical_permittivity": {"r²SCAN+rVV10": 4.69, "r²SCAN": 4.64, "PBEsol": 5.06, "LDA": 5.1, "HSE06": 4.33}, "Hill_bulk_and_shear_moduli_GPa": {"r²SCAN+rVV10": [164, 95]}, "gap_eV": {"r²SCAN+rVV10": 3.92, "r²SCAN": 3.89, "PBEsol": 3.39, "LDA": 3.39, "HSE06": 5.03}, "lattice_constants_A": {"r²SCAN+rVV10": [5.264, 5.112, 5.227], "r²SCAN": [5.314, 5.14, 5.222], "PBEsol": [5.286, 5.122, 5.214], "LDA": [5.222, 5.072, 5.18], "HSE06": [5.331, 5.155, 5.208]}, "what_explains_them_in_r²SCAN+rVV10": {"angles_deg": [90.0, 90.0, 99.0], "volume_per_cation_site_A3": 34.73, "density_g_per_cm3": 9.951, "by_element": {"Gd": {"coordination": 6.7, "bond_A": 2.271, "bader_charge_e": 2.19, "mean_born_charge_e": 3.97, "shift_against_O_pm_per_MV_per_cm": 0.47}, "Hf": {"coordination": 6.7, "bond_A": 2.13, "bader_charge_e": 2.72, "mean_born_charge_e": 5.18, "shift_against_O_pm_per_MV_per_cm": 0.55}, "Ta": {"coordination": 6.5, "bond_A": 2.043, "bader_charge_e": 3.03, "mean_born_charge_e": 6.21, "shift_against_O_pm_per_MV_per_cm": 0.53}, "O": {"coordination": 3.3, "bond_A": 2.128, "bader_charge_e": -1.35, "mean_born_charge_e": -2.58}}, "largest_shear_stress_that_the_held_shape_leaves_GPa": 0.8, "effective_polar_frequency_per_cm": 331, "ions'_part_of_the_permittivity_33": {"linear": 14.8, "between fields of ±1 MV/cm": 14.8}}}}, "changes": {"from": "HfO2, stress-free", "the polar phase's mean static permittivity": {"r²SCAN+rVV10": 2.1, "r²SCAN": 2.5, "PBEsol": 2.1, "LDA": 1.8, "HSE06": 2.6, "methods_agree_on_the_sign": "yes"}, "the polar phase's e33, in C/m²": {"r²SCAN+rVV10": -0.31, "r²SCAN": -0.36, "PBEsol": -0.24, "LDA": -0.25, "HSE06": -0.36, "methods_agree_on_the_sign": "yes"}, "the polar phase's d33 with its plane clamped, in pm/V": {"r²SCAN+rVV10": -1.25, "r²SCAN": -1.33, "PBEsol": -1.02, "LDA": -1.07, "HSE06": -1.32, "methods_agree_on_the_sign": "yes"}, "the tetragonal phase's mean static permittivity": {"r²SCAN+rVV10": -40.7, "r²SCAN": -92.7, "PBEsol": -38.9, "LDA": -21.9, "HSE06": -49.4, "methods_agree_on_the_sign": "yes"}, "the monoclinic phase's mean static permittivity": {"r²SCAN+rVV10": 1.4, "r²SCAN": 1.6, "PBEsol": 1.4, "LDA": 1.2, "HSE06": 1.5, "methods_agree_on_the_sign": "yes"}}, "r²SCAN+rVV10_structure_of_the_polar_phase": {"cell_A": [[10.513, 0.0, 0.0], [0.0, 10.108, 0.0], [0.0, 0.0, 10.157]], "fractional_positions": {"Gd": "0.9887 0.9942 0.9973; 0.5115 0.7584 0.7485; 0.4859 0.4955 0.4993; 0.2397 0.2534 0.0042", "Hf": "0.9811 0.9936 0.4985; 0.0123 0.7574 0.7464; 0.0124 0.7584 0.2478; 0.9860 0.4921 0.9998; 0.9833 0.4942 0.4997; 0.0166 0.2587 0.7462; 0.0163 0.2595 0.2535; 0.7640 0.9911 0.7515; 0.7653 0.9904 0.2489; 0.7357 0.7610 0.0020; 0.7328 0.7642 0.4991; 0.7681 0.4915 0.2448; 0.7331 0.2570 0.9987; 0.7351 0.2578 0.4981; 0.4821 0.9851 0.0023; 0.4843 0.9939 0.5022; 0.5182 0.7594 0.2514; 0.4858 0.4922 0.0004; 0.5142 0.2577 0.7498; 0.2635 0.9899 0.7493; 0.2645 0.9882 0.2517; 0.2347 0.7554 0.0006; 0.2317 0.7632 0.5029; 0.2327 0.2596 0.5011", "Ta": "0.7692 0.4900 0.7510; 0.5194 0.2559 0.2486; 0.2658 0.4881 0.7543; 0.2660 0.4929 0.2499", "O": "0.8638 0.8446 0.8671; 0.8812 0.8580 0.6230; 0.8671 0.8576 0.3742; 0.8741 0.8474 0.1296; 0.9333 0.5823 0.8112; 0.8121 0.5906 0.5791; 0.9325 0.5913 0.3217; 0.8179 0.5881 0.0670; 0.8611 0.3598 0.8719; 0.8848 0.3597 0.6245; 0.8642 0.3594 0.3756; 0.8851 0.3575 0.1239; 0.9229 0.0972 0.8060; 0.8140 0.0920 0.5640; 0.9296 0.0918 0.3202; 0.8022 0.0916 0.0737; 0.6252 0.8984 0.8811; 0.6344 0.9109 0.6199; 0.6171 0.8991 0.3731; 0.6290 0.8938 0.1273; 0.6915 0.6419 0.8214; 0.5666 0.6828 0.5490; 0.6836 0.6575 0.3163; 0.5678 0.6594 0.0656; 0.6173 0.3968 0.8726; 0.6458 0.3940 0.6310; 0.6146 0.3830 0.3628; 0.6361 0.3907 0.1228; 0.6767 0.1597 0.8229; 0.5626 0.1690 0.5667; 0.6790 0.1607 0.3150; 0.5574 0.1646 0.0778; 0.3609 0.8629 0.8814; 0.3725 0.8651 0.6193; 0.3676 0.8587 0.3745; 0.3856 0.8420 0.1253; 0.4201 0.5816 0.8279; 0.3070 0.5985 0.5913; 0.4233 0.5913 0.3019; 0.3099 0.5806 0.0723; 0.3696 0.3605 0.8683; 0.3725 0.3529 0.6303; 0.3573 0.3553 0.3650; 0.3959 0.3616 0.1344; 0.4284 0.0942 0.8255; 0.3167 0.0939 0.5682; 0.4367 0.1021 0.3199; 0.3198 0.0709 0.0798; 0.1224 0.8785 0.8666; 0.1280 0.8978 0.6223; 0.1137 0.8888 0.3751; 0.1409 0.8830 0.1312; 0.1809 0.6454 0.8185; 0.0620 0.6647 0.5641; 0.1850 0.6498 0.3185; 0.0615 0.6633 0.0645; 0.1170 0.3987 0.8697; 0.1350 0.4012 0.6270; 0.1191 0.3986 0.3780; 0.1328 0.4129 0.1357; 0.1709 0.1506 0.8122; 0.0628 0.1674 0.5633; 0.1826 0.1567 0.3225; 0.0596 0.1735 0.0837"}}, "notes_on_the_results": {"doubts": ["In every method the tetragonal cell has distorted with the cell's own period, and only 33 to 71% of the Hf and Zr that could have eight bonds keep them. That can halve its permittivity."]}, "run_times": ["one phase's search with PET-MAD, and its r²SCAN+rVV10 relaxations in our DFT code, 6 runs (96 atoms): 250 to 427 s each on 8 vCPUs (AMD EPYC).", "r²SCAN+rVV10 relaxations and responses to fields and strains, for 3 phases, in our DFT code (96 atoms): 4,892 s on 16 vCPUs (AMD EPYC).", "the phases relaxed again in r²SCAN, in our DFT code, with steps from PET-MAD (96 atoms): 397 s on 8 vCPUs (AMD EPYC).", "r²SCAN relaxations and responses to fields and strains, for 3 phases, in our DFT code (96 atoms): 2,547 s on 16 vCPUs (AMD EPYC).", "the phases relaxed again in PBEsol, in our DFT code, with steps from PET-MAD (96 atoms): 217 s on 8 vCPUs (AMD EPYC).", "PBEsol relaxations and responses to fields and strains, for 3 phases, in our DFT code (96 atoms): 2,037 s on 16 vCPUs (Intel Xeon).", "the phases relaxed again in LDA, in our DFT code, with steps from PET-MAD (96 atoms): 196 s on 8 vCPUs (AMD EPYC).", "LDA relaxations and responses to fields and strains, for 3 phases, in our DFT code (96 atoms): 1,598 s on 16 vCPUs (AMD EPYC).", "HSE06 relaxations and responses to fields and strains, for 3 phases, in our DFT code (96 atoms): 591 s on one H200."]}